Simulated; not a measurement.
{"formula": "Ba3Mn2S6", "space_group": "I4/mmm", "property": "magnetic moments under pressure", "method": {"name": "r²SCAN+rVV10, from cells of slightly less and more volume with the shape and atoms relaxed, at 0 K", "program": "dft", "known_error": "In our tests of r²SCAN on three strongly magnetic metals, the net moment's fall with pressure was within 12% of the measured one in two of them, but three times too small in YFe₂, and in 29 crystals whose d ln m/d ln V was 1 or more, another meta-GGA found no magnetic order in half, and typically differed by a factor of two in the rest."}, "notes": ["The remaining notes are on the crystal's structure and ground state.", "Without a U, r²SCAN+rVV10 can turn an insulating sulfide or selenide with moments into a metal, as r²SCAN did GaV₄S₈ in our tests, though most such metals had no gap in HSE06 either.", "r²SCAN+rVV10 can give a metal moments that are too large, or that the real one lacks, and can choose the wrong order."], "caution": "The crystal's structure or ground state is in some doubt; see the notes after the results.", "structure": {"cell": {"a": 4.688, "c": 25.174}, "sites": [["Ba", "2a", 0, 0, 0], ["Ba", "4e", 0, 0, 0.1776], ["Mn", "4e", 0, 0, 0.3942], ["S", "4e", 0, 0, 0.3023], ["S", "8g", 0, 0.5, 0.0848]], "relaxed_in": "r²SCAN+rVV10", "starting_structure": "a calculated one from the Alexandria database"}, "values": {"log_moment_slope_with_log_volume": 0.29, "hydrostatic_bulk_modulus_GPa": 54.2}, "ground_state": {"method": "r²SCAN+rVV10", "program": "dft", "energy_above_hull_meV_per_atom": 34, "magnetic_order": "antiferromagnetic", "kind_of_order_is_decided_in_this_method": false}, "notes_on_the_results": {"notes": ["With 2% less and more volume (steps of 0.02 in ln V), and the shape and atoms relaxed, in the same magnetic order, the pressure changes by +1.13 and −1.04 GPa, which is a bulk modulus of 54.2 GPa. Each 1% of volume changes a by 0.30% and c by 0.41%.", "The integral of the spin density's size, which is 0.82 μB per atom, changes by −0.58% when squeezed and by +0.59% when stretched, so d ln m/d ln V is 0.29.", "The remaining notes are on the crystal's structure and ground state.", "The magnetic order is undecided, since the lowest states are too close to rank with confidence."]}, "run_times": {"this_property": ["r²SCAN+rVV10 relaxation in a fixed cell, 5 runs (22 atoms, 162 k-points, spin-polarised): from 32 s (2 steps) to 42 s (4 steps) on 16 vCPUs (AMD EPYC), summing to 3.0 min."]}}